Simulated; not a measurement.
{"material": "amorphous Sc₁O₁.₂₉N₀.₁₄ on monolayer MoS₂", "family": "amorphous insulators on monolayer channels", "design": {"channel": "MoS2", "host": "Sc", "guest": null, "share": 0.2, "nitrogen": 0.1}, "what": "one periodic stack of amorphous Sc₁O₁.₂₉N₀.₁₄ and monolayer MoS₂, with two interfaces", "formula": "Mo12Sc49H8N7O67S24", "method": "A stack is periodic, with one perfect trigonal prismatic sheet of 12 formula units between the two faces of a film of the insulator. The film was melted and quenched alone by the learned potential PET-MAD, with every mass set to 25 u, and four hydrogens on each face, which extra anions balance (two H₂O in an oxide). Restraints kept it within 21 Å, the anions apart, and each hydrogen on an anion near its face. That potential, with D3's dispersion, laid the sheet on the film and set the stack's height. Then r²SCAN+rVV10 relaxed its atoms for up to about eight steps at Γ, and r²SCAN at one other k-point lined up the sheet and the film's middle by the potentials at their atoms. The insulator's edges are medians over 6 cells of the glass alone, which PET-MAD quenched and r²SCAN relaxed. They are from PBE0 with 1/ε∞ of exact exchange, in one snapshot of PET-MAD's zero-point and 300 K vibrations. The sheet is cut from the 2H crystal, as r²SCAN+rVV10 relaxes that. Its edges are the free sheet's in HSE06, each moved as spin–orbit coupling moves r²SCAN's. The code is our DFT code, but for the crystal, the spin–orbit shifts and the glass's ε∞, which are VASP's.", "check_against_measurements": {"summary": "This method failed its check, against 20 barriers for holes by photoemission on MoS₂ and WS₂ of one or more layers. A change of insulator was 1.31 eV off (root mean square), where 0.5 was allowed and predicting no change gives 1.28. The values were 1.0 eV off, and the worst, one each of TiO₂ and ZnO, 2.5 eV. Three changes of channel on silica were 0.95 eV off, against 0.57. Six conduction edges by internal photoemission were from 0.4 eV too low to 1.4 eV too high. These figures are from before hydrogen was tethered to the anions in the melt. The channel's gap, which the barrier for electrons subtracts, is unchecked, as are the density, the permittivity and the bonds.", "properties": {}}, "caveats": ["The barriers rest on the dipoles of the film's faces, which the potential and the assumed amount of hydrogen set, and the standard errors leave that out. The potential feels no long-range field, and nothing keeps a film unpolarised. So a stack's barriers are for the film's middle, between faces whose own can differ by 2 eV. An insulator that is grown on a sheet may meet it quite differently, and its screening of the sheet's gap isn't included.", "A stack has a gap if r²SCAN gives it over 0.3 eV at its one k-point. The others are averaged in, and the mean is unsound if they are the majority.", "By our own rule, a cell is partly crystallised if its cations' strongest Bragg peak is over half a perfect crystal's. Glassy ones have 0.15 to 0.4 of it, and some lie between.", "The hybrid's gaps of these glasses can miss those of real films by about 2 eV either way. Silica's is 9.9 eV against a measured 8.9 (Afanas'ev and Stesmans, 2000).", "The quick quench leaves defects in some films, such as molecules of water, or silicon with under four anions."], "this_stack": {"electron_barrier_ev": 2.597, "hole_barrier_ev": 0.37, "r2scan_gap_at_one_k_point_ev": 1.635}, "mean_of_all_stacks": {"electron_barrier_ev": 2.758, "hole_barrier_ev": 0.209, "percent_with_a_gap": 100.0}, "partly_crystallised": false, "strongest_bragg_peak_of_the_cations": 0.462, "closest_pair_across_without_hydrogen": {"atoms": "S–O", "angstrom": 2.87}, "hydrogens_on_no_anion": 0, "oxygens_with_two_or_more_hydrogens": 0, "quench_ps": 15.0, "structure_from_learned_potential": {"lattice_angstrom": [[11.0, 0.0, 0.0], [-5.5, 9.526, 0.0], [0.0, 0.0, 23.095]], "sites_fractional": [["Mo", 0.1943, 0.6726, 0.0603], ["S", 0.862, 0.339, 0.9936], ["S", 0.8598, 0.3391, 0.1285], ["Mo", 0.3615, 0.0077, 0.0598], ["S", 0.0276, 0.672, 0.9929], ["S", 0.0276, 0.6723, 0.1279], ["Mo", 0.195, 0.1727, 0.0604], ["S", 0.8615, 0.8391, 0.9937], ["S", 0.8626, 0.8404, 0.1276], ["Mo", 0.3622, 0.5047, 0.0602], ["S", 0.0283, 0.1751, 0.9945], ["S", 0.029, 0.1732, 0.1287], ["Mo", 0.529, 0.8421, 0.0607], ["S", 0.1947, 0.5054, 0.9934], ["S", 0.1992, 0.508, 0.1272], ["Mo", 0.5272, 0.3379, 0.0594], ["S", 0.1938, 0.0058, 0.9929], ["S", 0.1949, 0.0064, 0.1275], ["Mo", 0.6972, 0.6719, 0.0606], ["S", 0.3606, 0.3387, 0.9922], ["S", 0.3621, 0.3388, 0.1273], ["Mo", 0.8615, 0.0069, 0.0609], ["S", 0.5303, 0.6745, 0.9948], ["S", 0.5309, 0.6734, 0.1266], ["Mo", 0.6936, 0.1725, 0.0607], ["S", 0.3613, 0.8396, 0.993], ["S", 0.3599, 0.8416, 0.1267], ["Mo", 0.861, 0.5053, 0.0605], ["S", 0.5283, 0.1722, 0.9925], ["S", 0.5268, 0.1736, 0.1274], ["Mo", 0.0284, 0.8389, 0.0603], ["S", 0.6954, 0.5058, 0.9926], ["S", 0.6929, 0.5026, 0.1271], ["Mo", 0.0284, 0.3398, 0.0618], ["S", 0.6955, 0.0071, 0.9934], ["S", 0.6948, 0.0073, 0.1284], ["O", 0.1977, 0.2638, 0.8088], ["O", 0.4534, 0.4848, 0.6173], ["Sc", 0.8252, 0.4024, 0.6904], ["O", 0.16, 0.4809, 0.801], ["O", 0.9421, 0.1234, 0.5151], ["O", 0.6575, 0.1533, 0.3881], ["N", 0.2504, 0.4561, 0.3468], ["Sc", 0.594, 0.6901, 0.252], ["O", 0.3778, 0.2243, 0.2881], ["Sc", 0.4522, 0.5483, 0.5249], ["Sc", 0.7503, 0.0778, 0.3276], ["O", 0.8043, 0.9647, 0.612], ["Sc", 0.6923, 0.8719, 0.533], ["Sc", 0.7918, 0.8606, 0.6914], ["Sc", 0.4765, 0.986, 0.4363], ["Sc", 0.0501, 0.2809, 0.7607], ["O", 0.3597, 0.0424, 0.8406], ["Sc", 0.5884, 0.142, 0.556], ["Sc", 0.3228, 0.1893, 0.7991], ["O", 0.6173, 0.3777, 0.6859], ["N", 0.5075, 0.7311, 0.5688], ["O", 0.7474, 0.5007, 0.4073], ["Sc", 0.9301, 0.9244, 0.3252], ["Sc", 0.983, 0.9555, 0.5827], ["Sc", 0.4994, 0.6665, 0.6537], ["Sc", 0.9064, 0.9331, 0.8151], ["Sc", 0.287, 0.6211, 0.4045], ["O", 0.8365, 0.7741, 0.3906], ["O", 0.6017, 0.6978, 0.4634], ["Sc", 0.978, 0.5104, 0.8052], ["N", 0.5901, 0.0753, 0.2728], ["Sc", 0.2688, 0.317, 0.6418], ["Sc", 0.254, 0.5589, 0.2662], ["O", 0.8029, 0.4925, 0.7674], ["O", 0.3146, 0.195, 0.7063], ["Sc", 0.2166, 0.8552, 0.798], ["O", 0.3349, 0.8491, 0.4904], ["O", 0.9547, 0.5516, 0.3394], ["Sc", 0.8139, 0.1596, 0.4567], ["O", 0.7438, 0.7514, 0.7771], ["O", 0.0885, 0.1337, 0.6325], ["Sc", 0.0523, 0.7086, 0.6522], ["O", 0.1817, 0.3931, 0.6924], ["O", 0.9302, 0.6058, 0.4944], ["O", 0.037, 0.3757, 0.5687], ["O", 0.4637, 0.9905, 0.6143], ["N", 0.8461, 0.0281, 0.3987], ["Sc", 0.1269, 0.7924, 0.4947], ["O", 0.4885, 0.8285, 0.3829], ["O", 0.1773, 0.1887, 0.4429], ["O", 0.4713, 0.2351, 0.5888], ["Sc", 0.4752, 0.1791, 0.6713], ["Sc", 0.3126, 0.1695, 0.5239], ["O", 0.073, 0.4961, 0.2324], ["Sc", 0.2387, 0.5876, 0.7269], ["O", 0.363, 0.9946, 0.359], ["O", 0.1295, 0.6585, 0.425], ["Sc", 0.2599, 0.1106, 0.3784], ["O", 0.768, 0.3208, 0.4881], ["O", 0.1435, 0.7201, 0.5763], ["O", 0.9736, 0.8494, 0.6572], ["Sc", 0.9274, 0.4871, 0.4248], ["O", 0.2775, 0.3221, 0.548], ["O", 0.4687, 0.6544, 0.8631], ["O", 0.7154, 0.9676, 0.8171], ["Sc", 0.1153, 0.7653, 0.353], ["N", 0.4923, 0.3937, 0.8126], ["O", 0.4464, 0.7651, 0.2412], ["Sc", 0.7902, 0.5962, 0.3256], ["O", 0.1062, 0.1107, 0.3303], ["O", 0.1174, 0.9755, 0.7904], ["Sc", 0.3593, 0.7957, 0.5727], ["O", 0.6096, 0.4807, 0.5164], ["Sc", 0.4351, 0.902, 0.699], ["O", 0.229, 0.8957, 0.7036], ["Sc", 0.3467, 0.4716, 0.8196], ["O", 0.7531, 0.6543, 0.241], ["O", 0.4606, 0.2973, 0.3864], ["O", 0.5922, 0.6116, 0.334], ["O", 0.0429, 0.5665, 0.7153], ["O", 0.9404, 0.0394, 0.739], ["O", 0.6806, 0.6548, 0.6689], ["O", 0.9448, 0.0162, 0.8904], ["O", 0.9905, 0.7935, 0.2999], ["O", 0.248, 0.7097, 0.3183], ["O", 0.3344, 0.7103, 0.657], ["O", 0.9237, 0.2517, 0.3092], ["Sc", 0.5569, 0.2181, 0.3203], ["O", 0.462, 0.1424, 0.4816], ["Sc", 0.4307, 0.8865, 0.3087], ["Sc", 0.9058, 0.4525, 0.5569], ["O", 0.0739, 0.6961, 0.837], ["O", 0.7612, 0.2534, 0.6013], ["Sc", 0.742, 0.113, 0.7601], ["O", 0.1179, 0.9142, 0.4166], ["O", 0.4356, 0.5857, 0.7466], ["O", 0.7313, 0.8864, 0.2974], ["O", 0.2888, 0.5259, 0.4773], ["Sc", 0.6471, 0.4905, 0.6129], ["O", 0.8844, 0.2852, 0.8017], ["O", 0.4108, 0.5089, 0.248], ["Sc", 0.5614, 0.7838, 0.7922], ["O", 0.6087, 0.8668, 0.7055], ["Sc", 0.0741, 0.2648, 0.3653], ["Sc", 0.6592, 0.7911, 0.3867], ["Sc", 0.118, 0.0131, 0.7052], ["O", 0.1535, 0.9832, 0.5354], ["O", 0.883, 0.2375, 0.6948], ["Sc", 0.4133, 0.4229, 0.3238], ["Sc", 0.6537, 0.5367, 0.7526], ["O", 0.3667, 0.7935, 0.7741], ["O", 0.6331, 0.0159, 0.5004], ["Sc", 0.6036, 0.342, 0.4525], ["Sc", 0.9151, 0.1912, 0.6146], ["Sc", 0.1267, 0.3286, 0.5019], ["O", 0.0006, 0.3417, 0.4323], ["Sc", 0.9035, 0.4076, 0.2746], ["O", 0.7099, 0.3956, 0.2889], ["O", 0.564, 0.1055, 0.7285], ["Sc", 0.7727, 0.6569, 0.4706], ["N", 0.8595, 0.5386, 0.6241], ["Sc", 0.9825, 0.9896, 0.4544], ["N", 0.8624, 0.8384, 0.5151], ["H", 0.3338, 0.1939, 0.2508], ["H", 0.8375, 0.7018, 0.2183], ["H", 0.6057, 0.0762, 0.2293], ["H", 0.4462, 0.8044, 0.2035], ["H", 0.4494, 0.0588, 0.8538], ["H", 0.493, 0.6771, 0.9034], ["H", 0.5504, 0.3957, 0.8477], ["H", 0.8781, 0.044, 0.9014]]}, "structure_after_r2scan": {"lattice_angstrom": [[11.0, 0.0, 0.0], [-5.5, 9.526, 0.0], [0.0, 0.0, 23.095]], "sites_fractional": [["Mo", 0.2511, 0.6861, 0.0538], ["S", 0.9191, 0.3537, 0.9858], ["S", 0.9158, 0.3515, 0.1212], ["Mo", 0.4182, 0.022, 0.053], ["S", 0.0853, 0.6871, 0.9863], ["S", 0.0851, 0.6856, 0.1221], ["Mo", 0.2509, 0.1871, 0.054], ["S", 0.9198, 0.8527, 0.9877], ["S", 0.92, 0.8542, 0.1227], ["Mo", 0.4178, 0.5198, 0.0547], ["S", 0.0834, 0.1858, 0.9863], ["S", 0.0847, 0.1868, 0.1221], ["Mo", 0.5858, 0.8551, 0.0541], ["S", 0.251, 0.5188, 0.9866], ["S", 0.2513, 0.52, 0.1219], ["Mo", 0.5849, 0.354, 0.0532], ["S", 0.2498, 0.0201, 0.9862], ["S", 0.2531, 0.0216, 0.1217], ["Mo", 0.7538, 0.6867, 0.0553], ["S", 0.4171, 0.3541, 0.9861], ["S", 0.4186, 0.3531, 0.1217], ["Mo", 0.9181, 0.0198, 0.0544], ["S", 0.5877, 0.6874, 0.9884], ["S", 0.5857, 0.688, 0.1224], ["Mo", 0.7509, 0.1865, 0.053], ["S", 0.4184, 0.8538, 0.9858], ["S", 0.4178, 0.8561, 0.1197], ["Mo", 0.9186, 0.5198, 0.0539], ["S", 0.5848, 0.1877, 0.985], ["S", 0.5849, 0.1878, 0.1207], ["Mo", 0.0858, 0.8532, 0.0548], ["S", 0.7529, 0.5216, 0.9862], ["S", 0.7518, 0.5177, 0.1216], ["Mo", 0.0843, 0.3528, 0.0544], ["S", 0.7523, 0.0199, 0.9862], ["S", 0.7516, 0.0217, 0.1218], ["O", 0.1848, 0.2657, 0.8139], ["O", 0.4344, 0.4814, 0.6203], ["Sc", 0.8022, 0.3951, 0.6894], ["O", 0.1402, 0.4844, 0.8046], ["O", 0.9264, 0.1191, 0.5171], ["O", 0.6451, 0.1447, 0.3899], ["N", 0.2399, 0.4542, 0.3473], ["Sc", 0.587, 0.6869, 0.2544], ["O", 0.3729, 0.2205, 0.2867], ["Sc", 0.4355, 0.5458, 0.5269], ["Sc", 0.7413, 0.073, 0.329], ["O", 0.7893, 0.9622, 0.6156], ["Sc", 0.6766, 0.8691, 0.536], ["Sc", 0.7757, 0.859, 0.6969], ["Sc", 0.462, 0.9808, 0.4387], ["Sc", 0.0268, 0.2763, 0.7705], ["O", 0.357, 0.0446, 0.8428], ["Sc", 0.5776, 0.1433, 0.5576], ["Sc", 0.3135, 0.192, 0.8012], ["O", 0.5984, 0.3738, 0.6853], ["N", 0.4917, 0.7285, 0.5714], ["O", 0.7345, 0.4907, 0.4082], ["Sc", 0.9253, 0.9244, 0.3326], ["Sc", 0.9648, 0.9497, 0.5863], ["Sc", 0.4838, 0.6649, 0.6568], ["Sc", 0.9207, 0.8696, 0.8156], ["Sc", 0.2752, 0.6189, 0.4058], ["O", 0.8167, 0.7594, 0.3927], ["O", 0.5864, 0.6947, 0.4658], ["Sc", 0.9561, 0.5178, 0.8041], ["N", 0.579, 0.0691, 0.2746], ["Sc", 0.2483, 0.3166, 0.6456], ["Sc", 0.2465, 0.5561, 0.2655], ["O", 0.7771, 0.4805, 0.7676], ["O", 0.2999, 0.2006, 0.7072], ["Sc", 0.2107, 0.8616, 0.7975], ["O", 0.3181, 0.8468, 0.4925], ["O", 0.947, 0.5525, 0.3407], ["Sc", 0.7985, 0.1542, 0.4583], ["O", 0.7221, 0.743, 0.78], ["O", 0.0702, 0.1296, 0.6361], ["Sc", 0.0353, 0.7057, 0.6541], ["O", 0.1504, 0.3798, 0.6982], ["O", 0.9174, 0.6001, 0.4958], ["O", 0.0186, 0.3686, 0.5741], ["O", 0.45, 0.9895, 0.6163], ["N", 0.8395, 0.0259, 0.4007], ["Sc", 0.1109, 0.7893, 0.4971], ["O", 0.4746, 0.8223, 0.3845], ["O", 0.1666, 0.1909, 0.4445], ["O", 0.4572, 0.2326, 0.5878], ["Sc", 0.4536, 0.1751, 0.6709], ["Sc", 0.2974, 0.1695, 0.5251], ["O", 0.0658, 0.4883, 0.2297], ["Sc", 0.217, 0.5796, 0.7275], ["O", 0.3442, 0.984, 0.3609], ["O", 0.119, 0.6615, 0.4254], ["Sc", 0.2484, 0.1088, 0.3805], ["O", 0.7454, 0.3101, 0.4934], ["O", 0.1292, 0.7251, 0.5782], ["O", 0.9601, 0.8453, 0.6598], ["Sc", 0.9179, 0.4864, 0.4258], ["O", 0.2587, 0.318, 0.5516], ["O", 0.446, 0.6528, 0.8667], ["O", 0.6444, 0.9743, 0.8256], ["Sc", 0.1068, 0.7663, 0.3533], ["N", 0.4789, 0.3994, 0.8152], ["O", 0.4407, 0.7619, 0.2422], ["Sc", 0.7785, 0.593, 0.3274], ["O", 0.1012, 0.1151, 0.3308], ["O", 0.1333, 0.994, 0.7929], ["Sc", 0.3445, 0.7952, 0.575], ["O", 0.5915, 0.4759, 0.5174], ["Sc", 0.4199, 0.8996, 0.7005], ["O", 0.2173, 0.8974, 0.7055], ["Sc", 0.3286, 0.4722, 0.8213], ["O", 0.7423, 0.6476, 0.2391], ["O", 0.4502, 0.2928, 0.3857], ["O", 0.5783, 0.6043, 0.3352], ["O", 0.0218, 0.5622, 0.7175], ["O", 0.9306, 0.0078, 0.7476], ["O", 0.665, 0.653, 0.6705], ["O", 0.8706, 0.948, 0.8792], ["O", 0.9732, 0.7877, 0.3009], ["O", 0.2358, 0.7053, 0.3173], ["O", 0.3149, 0.7066, 0.6585], ["O", 0.9124, 0.2508, 0.3124], ["Sc", 0.5507, 0.2178, 0.3218], ["O", 0.4428, 0.1372, 0.4809], ["Sc", 0.4178, 0.8822, 0.311], ["Sc", 0.8877, 0.4447, 0.559], ["O", 0.0165, 0.7231, 0.8253], ["O", 0.7458, 0.2512, 0.6083], ["Sc", 0.7086, 0.1295, 0.7734], ["O", 0.0944, 0.9138, 0.4133], ["O", 0.4128, 0.579, 0.7468], ["O", 0.7258, 0.8808, 0.3001], ["O", 0.2713, 0.5222, 0.4792], ["Sc", 0.629, 0.4897, 0.6139], ["O", 0.8696, 0.2967, 0.8116], ["O", 0.4029, 0.5051, 0.2471], ["Sc", 0.5434, 0.7865, 0.7957], ["O", 0.5891, 0.8595, 0.709], ["Sc", 0.064, 0.2623, 0.3686], ["Sc", 0.6453, 0.7835, 0.3886], ["Sc", 0.1051, 0.0146, 0.7068], ["O", 0.1319, 0.9839, 0.533], ["O", 0.856, 0.2177, 0.7052], ["Sc", 0.4001, 0.416, 0.3231], ["Sc", 0.6302, 0.5309, 0.7519], ["O", 0.3423, 0.7845, 0.775], ["O", 0.6173, 0.0118, 0.5026], ["Sc", 0.5884, 0.3379, 0.4548], ["Sc", 0.8985, 0.1853, 0.6233], ["Sc", 0.1091, 0.326, 0.5059], ["O", 0.9846, 0.3391, 0.4354], ["Sc", 0.9007, 0.4097, 0.2773], ["O", 0.7048, 0.3913, 0.2895], ["O", 0.536, 0.1051, 0.731], ["Sc", 0.7578, 0.6522, 0.4729], ["N", 0.8426, 0.536, 0.6249], ["Sc", 0.9741, 0.9922, 0.4607], ["N", 0.8453, 0.8319, 0.5183], ["H", 0.3294, 0.1902, 0.2493], ["H", 0.8385, 0.7148, 0.2292], ["H", 0.5999, 0.0804, 0.2313], ["H", 0.4496, 0.813, 0.2067], ["H", 0.4465, 0.0555, 0.8538], ["H", 0.498, 0.6694, 0.9022], ["H", 0.5417, 0.3969, 0.8474], ["H", 0.7997, 0.9749, 0.872]]}, "definitions": "The barrier for holes is the channel's valence edge less the insulator's, and that for electrons is the insulator's conduction edge less the channel's. By our own rule, the glass's valence edge passes over one filled level for every 20 anions, which in oxides usually puts it 0.2 to 0.7 eV under the highest, and with nitrogen can put it further. Its conduction edge passes over up to as many empty levels that are spread over fewer than ten atoms.", "run_times": ["r²SCAN and HSE06 on the channel in our DFT code, 2 runs (3 to 12 atoms): 8 to 30 s each on 16 vCPUs (AMD EPYC, Intel Xeon).", "melt, quench and vibrations of the glass with PET-MAD, 6 runs (107 atoms): 2,250 to 2,379 s each on 4 vCPUs (AMD EPYC).", "r²SCAN relaxation of the glass in our DFT code, 6 runs (107 atoms): 133 to 619 s each on 16 vCPUs (AMD EPYC, Intel Xeon).", "levels of the glass in our DFT code, once with HSE06 and twice with dielectric-dependent PBE0, 6 runs (107 atoms): 190 to 621 s each on 16 vCPUs (AMD EPYC, Intel Xeon).", "melt and quench of the film with PET-MAD, 16 runs (131 atoms): 972 to 2,315 s each on 4 vCPUs (AMD EPYC, Intel Xeon).", "relaxation of the sheet on the film with PET-MAD and D3, 16 runs (167 atoms): 292 to 710 s each on 4 vCPUs (AMD EPYC, Intel Xeon).", "r²SCAN+rVV10 relaxation of the stack in our DFT code, 16 runs (167 atoms): 60 to 296 s each on 16 vCPUs (AMD EPYC, Intel Xeon)."]}